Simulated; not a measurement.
{"property": "formation energy and charge levels of a defect in a 2D semiconductor or insulator", "host": "monolayer MoSe₂ (2H)", "formula": "MoSe2", "defect": "Re on a site of Mo beside F on a site of Se", "symbol": "Re_Mo–F_Se", "series": ["Atoms on a site of Mo, beside F on a site of Se, in monolayer MoSe₂, with what is put in changing", "Monolayers with Re on the site of a cation beside F on the site of an anion, with the host changing"], "method": "Plane-wave PAW DFT in our DFT code, on a free-standing monolayer that repeats only in its plane, with no symmetry and no vibrations. r²SCAN+rVV10 made 78 rough relaxations in a cell of 48 sites at one k-point, from different sites, remade bonds, random moves and net spins, and from the lowest neutral shapes among 120 relaxations in a learned potential. The search had no starts from the learned potential PET-MAD. In 3,051 other cases its starts gave a neutral form over 0.1 eV (4% of a typical gap) below the other first starts' in 1.0%, and such a form of another defect in 2.4%. That test covered only neutral states. r²SCAN+rVV10 relaxed the lowest few at each charge in the main cell of 108 sites at Γ, and HSE06, which has no dispersion here, relaxed the lowest few of those, and each charge's shape at the next. r²SCAN+rVV10 also tried HSE06's lowest. rev-vdW-DF2 relaxed only r²SCAN+rVV10's lowest, or failing that HSE06's. Each of these three functionals has its own lattice, which is held. Forces were brought under 0.025 eV/Å. The charges from −2 to +2 were tried. The screened hybrid is a single point on HSE06's structure. It is r²SCAN with a share of exact exchange that follows the sheet's calculated screening, from 6% at short range to 100% at long range. Spin–orbit coupling is only in the values that name it, which are single points with any moment along the normal. Each listed charge's lowest state in the main cell was tested by our DFT code's search for lower electronic states. A charged cell is corrected to a lone defect by our own form of the dielectric-slab correction (after Komsa and others, Phys. Rev. X 4, 031044), with r²SCAN+rVV10's static polarisabilities and the far atoms' potentials.", "lab_check_and_known_error": "This kind missed its lab check for levels, sites and ionisation energies, and passed it for the type of doping. The levels were measured by tunnelling in Mo and W dichalcogenides on substrates, while these sheets are free, and are themselves uncertain by 0.1 to 0.35 eV. With spin–orbit shifts added, HSE06's one-electron levels missed 21 measured depths by 0.30 eV on average (14% of the gap, against a mark of 10%), mostly by being shallower, and ordered 87% of clearly different pairs rightly. Its charge transition levels missed 12 by 0.29 eV (15%), the screened hybrid's by 0.27 (14%), and both ordered only 55% rightly. HSE06 had the measured type of doping in 24 of 26 cases, and the site, shape or spin in 10 of 14, some of them measured on thicker crystals, and two hosts' ionisation energies missed by 3% on average. Before doubtful measurements were set aside those were 25 of 29, 10 of 15 and, for three hosts, 6%. No formation energy was checked against a measurement. In r²SCAN+rVV10, and mostly in Mo and W dichalcogenides, a cell about twice as large moved formation energies and levels by 0.02 eV on average (under 1% of the mean energy or gap), though a shallow carrier's can move by 0.2. In that functional VASP repeated 49 formation energies to 0.02 eV on average (0.7% of their mean size), and 99 levels to under 0.01 eV (0.3% of the gap). In 59 cases from across this kind, a search with three times the starts found an HSE06 state that was over 0.1 eV lower (4% of a typical gap) at 10 of 195 charges, by up to 0.85 eV, though at none in a Mo or W dichalcogenide.", "definitions": "A defect counts as named while its guests stay near their sites and no other atom leaves its own by most of a bond. Other defects of the same atoms, such as swaps, weren't searched in full. Charge transition levels are thermodynamic, between the lowest shapes and spins found at each charge, and include the weakly screened energy of charging a sheet in vacuum. Of the band gaps, only the screened hybrid's and G₀W₀'s have that energy too, so a level just beyond another method's edge (a negative depth) can be inside a free sheet's gap. The screened hybrid's depths can be a few tenths of an eV too large, as its gap is mostly wider than G₀W₀'s and lacks spin–orbit coupling. A substrate or a dielectric would narrow the gap, and make donors and acceptors shallower. A carrier spreads over the cell if its mean weight on the outer half of the atoms is over 60% of that on all. A charge that is only such a carrier isn't counted, and a method that doesn't hold a charge has no value for its levels. A defect that is positive at mid-gap acts as a donor, and one that is negative as an acceptor, while a neutral one may still be a deep trap. There two charges are given where a level lies within 0.1 eV, and a neutral defect's spread carrier counts as given up. The screening length is 2π times the in-plane polarisability. One-electron levels are Kohn–Sham eigenvalues above that method's valence band, aligned by the far atoms with no charge correction. They're among the ten bands on either side of the last filled one, less those that spread over the cell. Without spin or spin–orbit coupling each holds two electrons. HSE06's solid reservoirs have r²SCAN+rVV10's cells, which are scaled to its own minimum unless they hold layers, chains or molecules. In a limit that is rich in one of the host's elements, the monolayer sets the other's, and no further compound is considered. A method in which the monolayer is unstable against its elements has no such limits. Heights count from the bent sheet, and nearest atoms are in Å from the defect's middle, with z along the normal. Moments are Hirshfeld's. A small v is a vacancy.", "notes": ["HSE06 suits metals poorly, so its formation energies that rest on metallic Re are less sure, though the levels don't rest on that. In HSE06, r²SCAN+rVV10 and rev-vdW-DF2 that metal has a cohesion of about 6.8, 8.0 and 8.1 eV an atom.", "Re_Mo–F_Se(-1) has opposed moments in HSE06, which favours them, so it may be a broken-symmetry stand-in for the true spin state. Its largest moment is 0.7 μB there, and 0.3 in r²SCAN+rVV10.", "In HSE06 the level to the charge -2 lies well inside the conduction band, and isn't listed.", "In HSE06 the charge -1 is stable over less than 0.15 eV, which is within the method's error."], "host_values": {"lattice_constants_Å": {"HSE06": [3.281], "r²SCAN+rVV10": [3.304], "rev-vdW-DF2": [3.304]}, "bonds_in_HSE06_Å": {"Mo–Se": [2.51]}, "band_gap_eV": {"HSE06": 1.98, "screened hybrid": 2.44, "r²SCAN+rVV10": 1.57, "rev-vdW-DF2": 1.49, "r²SCAN+rVV10 with spin–orbit coupling": 1.46, "G₀W₀ from r²SCAN, on HSE06's structure": 2.18}, "valence_band_from_the_vacuum_eV": {"HSE06": -5.72, "screened hybrid": -5.99, "r²SCAN+rVV10": -5.58, "rev-vdW-DF2": -5.53, "r²SCAN+rVV10 with spin–orbit coupling": -5.48}, "static_screening_length_in_r²SCAN+rVV10_Å": 49.5, "carriers_trapped_by_the_perfect_sheet": {"about": "In the same cells and methods, the sheet with no defect was searched for a pair of holes or of electrons that traps itself, from joined atoms and broken bonds, and in HSE06 for a single carrier, from a few distortions. A positive depth means that they are lower trapped than in the band, and a negative one that the state is metastable. No barrier to trapping was calculated, and none of this was checked against a measurement.", "states": [{"carriers": "an electron", "structure_in_HSE06": "No bond is made or broken. The largest moment is 0.53 μB, on Mo.", "transition": "(0/-1)", "below_the_conduction_band_eV": {"HSE06": -0.29, "screened hybrid": -0.07}}]}, "formation_energy_eV_per_formula_unit": {"HSE06": -2.31, "r²SCAN+rVV10": -2.05, "rev-vdW-DF2": -1.85}}, "formation_energy_when_neutral_eV": {"from hcp Re, F₂ gas, bcc Mo and solid Se (P3_121)": {"HSE06": 0.74, "r²SCAN+rVV10": 0.49, "rev-vdW-DF2": 0.5}, "on the two limits": "They are lower bounds, since a guest's own compounds with the host's elements may form first, which can raise them by several eV.", "Mo-rich, with Re from hcp Re and F from F₂ gas": {"HSE06": -0.42, "r²SCAN+rVV10": -0.53, "rev-vdW-DF2": -0.42}, "Se-rich, with Re from hcp Re and F from F₂ gas": {"HSE06": -1.57, "r²SCAN+rVV10": -1.55, "rev-vdW-DF2": -1.35}}, "energy_to_part_it_into_its_two_neutral_defects_eV": {"HSE06": 0.51, "r²SCAN+rVV10": 0.52, "rev-vdW-DF2": 0.67}, "charge_with_the_Fermi_level_at_mid_gap": {"HSE06": "0", "screened hybrid": "0", "r²SCAN+rVV10": "0", "rev-vdW-DF2": "0"}, "charges_stable_within_the_gap": {"HSE06": [1, 0, -1], "screened hybrid": [1, 0, -1]}, "charge_transition_levels": [{"transition": "(+2/+1)", "from_the_vacuum_eV": {"HSE06": -6.04, "screened hybrid": -6.0, "r²SCAN+rVV10": -6.02, "rev-vdW-DF2": -5.96, "r²SCAN+rVV10 with spin–orbit coupling": -6.01}, "above_the_valence_band_eV": {"HSE06": -0.32, "screened hybrid": -0.01, "r²SCAN+rVV10": -0.44, "rev-vdW-DF2": -0.43, "r²SCAN+rVV10 with spin–orbit coupling": -0.53}, "below_the_conduction_band_eV": {"HSE06": 2.29, "screened hybrid": 2.45, "r²SCAN+rVV10": 2.01, "rev-vdW-DF2": 1.92, "r²SCAN+rVV10 with spin–orbit coupling": 2.0}}, {"transition": "(+1/0)", "from_the_vacuum_eV": {"HSE06": -4.97, "screened hybrid": -4.95, "r²SCAN+rVV10": -4.99, "rev-vdW-DF2": -5.12, "r²SCAN+rVV10 with spin–orbit coupling": -5.0}, "above_the_valence_band_eV": {"HSE06": 0.75, "screened hybrid": 1.04, "r²SCAN+rVV10": 0.59, "rev-vdW-DF2": 0.41, "r²SCAN+rVV10 with spin–orbit coupling": 0.48}, "below_the_conduction_band_eV": {"HSE06": 1.22, "screened hybrid": 1.4, "r²SCAN+rVV10": 0.98, "rev-vdW-DF2": 1.08, "r²SCAN+rVV10 with spin–orbit coupling": 0.98}}, {"transition": "(0/-1)", "from_the_vacuum_eV": {"HSE06": -3.75, "screened hybrid": -3.71, "r²SCAN+rVV10": -3.8, "r²SCAN+rVV10 with spin–orbit coupling": -3.8}, "above_the_valence_band_eV": {"HSE06": 1.97, "screened hybrid": 2.28, "r²SCAN+rVV10": 1.78, "r²SCAN+rVV10 with spin–orbit coupling": 1.68}, "below_the_conduction_band_eV": {"HSE06": 0.01, "screened hybrid": 0.16, "r²SCAN+rVV10": -0.21, "r²SCAN+rVV10 with spin–orbit coupling": -0.21}}], "agreement_of_the_methods": "HSE06, r²SCAN+rVV10 and rev-vdW-DF2 agree on the sign of the formation energy from the elements, and span 0.25 eV, or 34% of the largest. HSE06, screened hybrid, r²SCAN+rVV10 and rev-vdW-DF2 agree on its charge at mid-gap. From the vacuum, the 4 functionals' (+2/+1) levels span 0.08 eV, or 4% of HSE06's gap. From the vacuum, the 4 functionals' (+1/0) levels span 0.17 eV, or 9% of HSE06's gap. From the vacuum, the 3 functionals' (0/-1) levels span 0.09 eV, or 5% of HSE06's gap.", "states": [{"charge": 2, "method": "HSE06", "net_spin_μB": 0, "structure": "One Re lies 0.05 Å along the normal from a site of Mo, with 1 F at 2.18 Å, 5 Se at 2.48 (×3) and 2.50 (×2) Å and 6 Mo at 3.23 (×4) and 3.29 (×2) Å. One F lies 0.50 Å inwards from a site of Se, with 1 Re at 2.18 Å and 2 Mo at 2.22 Å. The two sites are 2.52 Å apart. The Re and the F are 2.18 Å apart.", "Bader_charges_e": ["Re +0.79", "F -0.73"], "one_electron_levels_in_the_gap_eV": {"HSE06": ["1.42: empty, 42% on Mo, 30% on Re, 24% on Se, 5% on F", "1.58 (×2): empty, 52% on Mo, 26% on Se, 16% on Re, 6% on F", "1.89: empty, 71% on Mo, 23% on Se"], "r²SCAN+rVV10 with spin–orbit coupling": ["0.81 (×2): empty", "0.98 (×2): empty", "1.11 (×2): empty", "1.35 (×2): empty"]}, "charge_correction_eV": 2.84, "nearest_atoms": ["Re 0.00 -0.91 -0.09", "F 0.00 0.91 1.11", "Mo -1.61 1.88 -0.08", "Mo 1.61 1.88 -0.08", "Se 1.59 -1.84 1.60", "Se -1.59 -1.84 1.60", "Se 1.61 -1.90 -1.69", "Se -1.61 -1.90 -1.69", "Se 0.00 0.94 -1.76", "Se -1.62 3.73 1.61", "Se 1.62 3.73 1.61", "Se 3.22 0.96 1.61", "Se -3.22 0.96 1.61", "Mo 3.23 -0.92 -0.05", "Mo -3.23 -0.92 -0.05", "Mo 1.63 -3.77 -0.01", "Mo -1.63 -3.77 -0.01"]}, {"charge": 1, "method": "HSE06", "net_spin_μB": 1, "structure": "One Re lies 0.16 Å along the normal and 0.11 Å sideways from a site of Mo, with 5 Se at 2.45 (×2), 2.47 and 2.49 (×2) Å and 6 Mo at 3.19 (×2), 3.24 (×2) and 3.36 (×2) Å. One F lies 0.36 Å inwards and 0.32 Å sideways from a site of Se, with 2 Mo at 2.13 Å. The two sites are 2.51 Å apart. The Re and the F are 2.76 Å apart.", "largest_moments_μB": ["Re 0.84", "F 0.06"], "Bader_charges_e": ["Re +0.70", "F -0.74"], "one_electron_levels_in_the_gap_eV": {"HSE06": ["1.76 (×2): up, empty, 62% on Mo, 23% on Se, 14% on Re", "1.58: down, empty, 37% on Re, 31% on Mo, 25% on Se, 7% on F", "1.82: down, empty, 72% on Mo, 21% on Se, 6% on Re"], "r²SCAN+rVV10 with spin–orbit coupling": ["0.96: empty", "1.25 (×2): empty", "1.32: empty", "1.36: empty"]}, "charge_correction_eV": 0.71, "nearest_atoms": ["Re 0.00 -1.17 -0.21", "F 0.00 1.17 1.26", "Mo -1.59 1.79 -0.02", "Mo 1.59 1.79 -0.02", "Se 1.57 -1.96 1.56", "Se -1.57 -1.96 1.56", "Se 1.68 -2.05 -1.77", "Se -1.68 -2.05 -1.77", "Se 0.00 0.80 -1.69", "Se 1.62 3.67 1.64", "Se -1.62 3.67 1.64", "Mo 1.64 -3.89 -0.06", "Mo -1.64 -3.89 -0.06", "Se 3.21 0.84 1.63", "Se -3.21 0.84 1.63", "Mo 3.23 -1.03 -0.04", "Mo -3.23 -1.03 -0.04", "Mo 0.00 4.61 -0.02"]}, {"charge": 0, "method": "HSE06", "net_spin_μB": 0, "structure": "One Re lies 0.23 Å along the normal and 0.14 Å sideways from a site of Mo, with 5 Se at 2.44 (×3) and 2.49 (×2) Å and 6 Mo at 3.17 (×2), 3.27 (×2) and 3.38 (×2) Å. One F lies 0.28 Å inwards and 0.46 Å sideways from a site of Se, with 2 Mo at 2.12 Å. The two sites are 2.51 Å apart. The Re and the F are 2.99 Å apart.", "Bader_charges_e": ["Re +0.65", "F -0.74"], "one_electron_levels_in_the_gap_eV": {"HSE06": ["0.54: filled, 46% on Re, 27% on Se, 22% on Mo, 6% on F"], "r²SCAN+rVV10 with spin–orbit coupling": ["0.61 (×2): filled"]}, "nearest_atoms": ["Re 0.00 -1.25 -0.29", "F 0.00 1.25 1.35", "Mo -1.57 1.74 0.00", "Mo 1.56 1.74 0.00", "Se -1.54 -1.99 1.51", "Se 1.54 -1.99 1.51", "Se 0.00 0.74 -1.69", "Se 1.72 -2.10 -1.80", "Se -1.72 -2.10 -1.80", "Se -1.63 3.63 1.64", "Se 1.63 3.63 1.64", "Mo 1.65 -3.95 -0.09", "Mo -1.65 -3.95 -0.09", "Se 3.20 0.77 1.64", "Se -3.20 0.77 1.64", "Mo -3.25 -1.10 -0.06", "Mo 3.26 -1.10 -0.05", "Mo 0.00 4.58 -0.01"], "next_states_found": [{"higher_by_eV": {"HSE06": 0.3}, "net_spin_μB": 2, "structure": "One Re lies 0.16 Å along the normal and 0.24 Å sideways from a site of Mo, with 5 Se at 2.44, 2.46 (×2) and 2.50 (×2) Å and 6 Mo at 3.09, 3.13, 3.16, 3.37, 3.41 and 3.60 Å. One F lies 0.40 Å inwards and 0.29 Å sideways from a site of Se, with 2 Mo at 2.12 and 2.17 Å. The two sites are 2.51 Å apart. The Re and the F are 2.80 Å apart."}]}, {"charge": -1, "method": "HSE06", "net_spin_μB": 1, "structure": "One Re lies 0.23 Å along the normal and 0.14 Å sideways from a site of Mo, with 5 Se at 2.44 (×3) and 2.48 (×2) Å and 6 Mo at 3.17 (×2), 3.29 (×2) and 3.41 (×2) Å. One F lies 0.34 Å inwards and 0.54 Å sideways from a site of Se, with 2 Mo at 2.15 Å. The two sites are 2.52 Å apart. The Re and the F are 3.01 Å apart.", "largest_moments_μB": ["Mo 0.65", "Mo 0.65", "Mo -0.32"], "Bader_charges_e": ["Re +0.65", "F -0.76"], "one_electron_levels_in_the_gap_eV": {"HSE06": ["0.69: up, filled, 47% on Re, 26% on Se, 22% on Mo, 5% on F", "1.05: up, filled, 67% on Mo, 28% on Se", "0.20: down, filled, 69% on Mo, 25% on Se", "0.69: down, filled, 47% on Re, 27% on Se, 21% on Mo, 6% on F"], "r²SCAN+rVV10 with spin–orbit coupling": ["0.72 (×2): filled", "1.30: filled"]}, "charge_correction_eV": 0.72, "nearest_atoms": ["Re 0.00 -1.29 -0.28", "F 0.00 1.29 1.28", "Mo -1.67 1.67 0.00", "Mo 1.67 1.66 0.00", "Se -1.55 -2.02 1.51", "Se 1.55 -2.02 1.51", "Se 1.72 -2.13 -1.79", "Se -1.72 -2.13 -1.79", "Se 0.00 0.74 -1.67", "Se 1.65 3.58 1.63", "Se -1.65 3.58 1.64", "Mo 1.66 -3.98 -0.09", "Mo -1.66 -3.98 -0.09", "Se -3.26 0.71 1.67", "Se 3.26 0.71 1.66", "Mo -3.28 -1.14 -0.05", "Mo 3.28 -1.14 -0.06", "Mo 0.00 4.58 0.00"], "next_states_found": [{"higher_by_eV": {"HSE06": 0.04}, "net_spin_μB": 1, "structure": "One Re lies 0.24 Å along the normal and 0.12 Å sideways from a site of Mo, with 5 Se at 2.44 (×3), 2.48 and 2.50 Å and 6 Mo at 3.19 (×3), 3.26, 3.29 and 3.31 Å. One F lies 0.13 Å inwards and 0.46 Å sideways from a site of Se, with 2 Mo at 2.13 Å. The two sites are 2.52 Å apart. The Re and the F are 3.05 Å apart."}, {"higher_by_eV": {"HSE06": 0.06}, "net_spin_μB": 1, "structure": "One Re lies 0.23 Å along the normal and 0.29 Å sideways from a site of Mo, with 5 Se at 2.42, 2.45 (×2), 2.47 and 2.51 Å and 6 Mo at 3.05, 3.12, 3.17, 3.41, 3.43 and 3.66 Å. One F lies 0.33 Å inwards and 0.42 Å sideways from a site of Se, with 2 Mo at 2.11 and 2.14 Å. The two sites are 2.51 Å apart. The Re and the F are 3.03 Å apart."}]}], "run_times": ["r²SCAN+rVV10 single point in our DFT code (48 atoms): 16 s on 4 vCPUs (AMD EPYC).", "r²SCAN+rVV10 rough relaxations of the search, up to eight in turn, in our DFT code, 18 runs (48 atoms): 178 to 3,633 s each on 4 vCPUs (AMD EPYC 9755).", "relaxations with a learned potential, and not DFT (48 atoms): 3 s on one shared H100.", "r²SCAN+rVV10 single point in our DFT code, 7 runs (108 atoms): 47 to 264 s each on 16 vCPUs (AMD EPYC, AMD EPYC 9755).", "r²SCAN+rVV10 relaxation in our DFT code, 14 runs (108 atoms): 116 to 913 s each on 16 vCPUs (AMD EPYC 9755, Intel Xeon 6975P-C).", "HSE06 single point in our DFT code (108 atoms): 20 s on one H200.", "HSE06 relaxation in our DFT code, 18 runs (108 atoms): 16 to 84 s each on one H100.", "HSE06 search for a lower electronic state in our DFT code, 6 runs (108 atoms): 53 to 163 s each on one H100.", "r²SCAN+rVV10 search for a lower electronic state in our DFT code, 6 runs (108 atoms): 458 to 1,345 s each on 16 vCPUs (AMD EPYC 9755).", "screened hybrid single point in our DFT code (108 atoms): 43 s on one H200.", "screened hybrid single point with a search for a lower electronic state in our DFT code, 5 runs (108 atoms): 52 to 193 s each on one H100.", "rev-vdW-DF2 single point in our DFT code (108 atoms): 37 s on 16 vCPUs (AMD EPYC).", "rev-vdW-DF2 relaxation with a search for a lower electronic state in our DFT code, 5 runs (108 atoms): 157 to 583 s each on 16 vCPUs (AMD EPYC 9755).", "r²SCAN+rVV10 spin–orbit single point in our DFT code (108 atoms): 20 s on one H200.", "r²SCAN+rVV10 spin–orbit single point with a search for a lower electronic state in our DFT code, 5 runs (108 atoms): 24 to 61 s each on one H100."]}